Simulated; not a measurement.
{"subject": "GaAlAs₂ with O on 1.56% of the As sites (3.4×10²⁰ cm⁻³)", "series": ["Dopants on 1.56% of the As sites of GaAlAs₂ (3.4×10²⁰ cm⁻³)", "O on As in GaAlAs₂"], "host": {"name": "GaAlAs₂", "space_group": "P-4m2", "conventional_vectors_ang": {"a": [0.0, -4.014, 0.0], "b": [4.014, 0.0, 0.0], "c": [0.0, 0.0, 5.669]}, "about": "Its lattice was relaxed beforehand in our DFT code, with r²SCAN. It's an ordered model of an alloy whose real crystals are usually disordered.", "conduction_edge_at": "R", "valence_edge_at": "Γ"}, "cell": {"about": "One neutral dopant in a periodic cell with the undoped lattice, so the dopants form an ordered array, all of them substitutional, with no pairs, clusters or compensating defects. It doesn't show whether so much can be dissolved, or how much of it would be active in a real sample. In particular, one neutral dopant can't form a negative DX centre by taking another's electron.", "formula": "Ga32Al32As63O", "nearest_dopants_apart_ang": 16.0, "vectors_ang": [[8.028, 8.028, 11.338], [8.028, -8.028, -11.338], [-8.028, 8.028, -11.338]]}, "structure": {"method": "r²SCAN in VASP 6.6.1 (our patched build), on a k-mesh of 3×3×3, through Γ, with our own optimiser. PBEsol first relaxed 6 starts with no symmetry in a cell of 64 atoms: the dopant on its site, with its neighbours moved out or in, with a bond broken in either of two ways, and shaken. r²SCAN then relaxed the lowest few there, each with the symmetry that it nearly had, and the best once more with no symmetry and a bond stretched. The lowest, and up to three others that might be lower at this concentration, were then relaxed in this cell. A form with less symmetry is taken only if it's lower by about 0.03 eV. In r²SCAN, a dopant whose valence differs from the replaced atom's began with a moment, and unless one is given lost it, or was lower without it. A hybrid's own relaxation, which wasn't run, might trap a carrier that this leaves free.", "site": "As site, beside 2 Al and 2 Ga", "point_group": "mm2", "keeps_the_site's_symmetry": true, "dopant's_move_ang": 0.79, "bonds_ang": ["Al 1.749", "Al 1.749", "Ga 3.082", "Ga 3.082"], "moment_bohr_magnetons": 0.97, "the_replaced_atom's_bonds_ang": ["Al 2.454", "Al 2.454", "Ga 2.460", "Ga 2.460"], "atoms_near_the_dopant_ang": ["O 0.000 0.000 0.000", "Al 1.635 0.000 0.623", "Al -1.635 0.000 0.623", "Ga 0.000 -2.037 -2.314", "Ga 0.000 2.036 -2.314", "As 1.978 -1.998 2.032", "As -1.978 1.998 2.032", "As 1.978 1.998 2.032", "As -1.978 -1.998 2.032", "As 3.816 0.000 -0.734", "As -3.816 0.000 -0.734", "Ga 0.000 -2.042 3.483", "Ga 0.000 2.042 3.483", "As 0.000 3.977 -0.799", "As 0.000 -3.977 -0.798"], "other_forms": [{"energy_over_it_eV": -0.02, "site": "As site, beside 2 Al and 2 Ga", "point_group": "m", "keeps_the_site's_symmetry": false, "dopant's_move_ang": 0.81, "bonds_ang": ["Al 1.746", "Al 1.746", "Ga 3.043", "Ga 3.220"], "moment_bohr_magnetons": 0.99}], "notes": ["Another site or form lies close, and the other methods might prefer it."]}, "lattice_strain": {"method": "r²SCAN in VASP 6.6.1 (our patched build): the doped cell's stress, less the undoped cell's and corrected for the plane waves' cutoff and the forces left on its atoms, over the host's stiffness. This is the strain that would free the cell, to first order, averaged over the dopant's orientations. It includes the free carriers' own effect. The bands below are at the undoped lattice, and the gap's further change is the undoped host's under this strain, in r²SCAN.", "known_error": "Against measured lattices, for 17 dopants in Si, Ge, diamond, GaAs, GaSb and two oxides, the median error in the strain over the dopants' density was 0.25 Å³, or 9%, with every sign right, which passed our check. In those oxides, Nb's in SrTiO₃ was 1% too large, and Sn's in In₂O₃ 37% too small. It has no layered host.", "mean_linear_strain_percent": -0.113, "by_axis_percent": {"across c": -0.254, "along c": 0.168}, "linear_strain_over_the_dopants'_density_ang3": -3.31, "gap's_further_change_eV": 0.003}, "bands": {"method": "Each method is a self-consistent run in VASP 6.6.1 (our patched build) on the structure above, with a Gaussian smearing of 0.08 eV and no spin–orbit coupling. Our own script unfolds its orbitals by projecting them on the host's Bloch states. A doped cell's band edge is where most of the weight of the host's edge state has gone, so the dopant's own states may lie in the gap beyond it. Where the dopant splits degenerate states, an edge or valley is the mean of those that fold onto one k-point of the cell. Changes are from the same cell with no dopant, and an edge's own shift is against the mean potential at the cores of the host's atoms beyond the dopant's neighbours. A share on an atom is that of the weight within all the atoms' spheres. Carriers count as free where over half of their orbital (or 35%, if that gives a whole number of them) lies on the host's few states nearest the edge, or nearly all on its nearest dozen, and the edge itself holds some. Two filled orbitals that share one such state evenly count as one. The plane waves reach 430 eV, with the PAW files Al_GW, As_GW, Ga_d_GW and O_GW. Levels are from the doped cell's valence edge, and their ranges are over the k-points that were run. The dopant's own are the states with over a quarter of their weight on it, within the energies that were looked at. For these levels, an edge that isn't well defined is taken as the undoped cell's, aligned by the potential at the cores, or, in a cell with no free carriers or partly filled band, as its lowest empty level, if that is higher.", "known_error": "Which of a dopant's carriers are bound, and its own levels, weren't checked against measurements, and one dopant in a cell can't be a mixture of charge states. Mo on 6.25% of In₂O₃'s In sites has no free electrons here in HSE06, though measured Mo-doped films have 2 to 5×10²⁰ cm⁻³. In our tests on F in ZnO and Al in Si, a cutoff of 620 eV with finer grids moved the meta-GGAs' change of gap, Fermi level and mass by at most 1%. For Al in 54 atoms of Si, a finer k-mesh moved HSE06's by 3%, 1% and under 1%. The array's shape matters. For 147 dopants in two shapes of cell, scaled to one concentration, r²SCAN's change of gap differed by a median of 0.012 eV (28% of it), and for one in ten by over 0.04 eV, or more than its own size. ", "r²SCAN, a meta-GGA": {"k_mesh": "3×3×3, through Γ", "spin": "It was started with a moment, and the array's moments are all parallel. An edge's level is the two spins' mean.", "outcome": "It gives no free carriers.", "moment_bohr_magnetons": {"cell": 0.97, "in_the_dopant's_sphere": 0.05, "in_its_neighbours'": 0.25}, "undoped_gap_eV": 1.448, "conduction_edge": {"note": "It isn't well defined, since the dopant spreads its weight over levels that lie well apart.", "split_in_the_majority_spin_between": [{"shift_eV": -0.086, "weight_percent": 27}, {"shift_eV": 0.051, "weight_percent": 30}, {"shift_eV": 0.127, "weight_percent": 21}, {"shift_eV": 0.202, "weight_percent": 9}]}, "valence_edge": {"shift_eV": -0.031, "weight_kept_percent": 94, "on_the_dopant_percent": 0.4, "minority_spin_over_majority_eV": 0.005}, "gap_between_the_cell's_filled_and_empty_bands_at_the_k_points_run_eV": 0.078, "next_valleys": [{"band": "conduction", "at": "Γ", "from_the_edge_when_undoped_eV": 0.074, "change_eV": null}, {"band": "conduction", "at": "0.94 of the way from Γ to M", "from_the_edge_when_undoped_eV": 0.304, "change_eV": null}], "conduction_band_at_the_level_that_one_electron_for_each_dopant_would_reach": {"slope_over_the_undoped_band's": 0.97, "at_each_pair_of_k_points": [0.95, 0.95, 0.98], "with_only_the_seven_nearest_put_down_to_the_array": 0.95, "with_the_array's_own_slowing": 0.93, "weight_kept_percent": 85, "on_the_dopant_percent": 0.5, "on_the_replaced_atom_when_undoped_percent": 0.6}, "impurity_bands_in_the_gap": [{"spin": "majority", "mean_eV": 0.8, "range_eV": [0.5, 0.9], "filled_percent": 98, "on_the_dopant_percent": 8, "on_its_neighbours_percent": 41, "can_hold_electrons": 1}, {"spin": "minority", "mean_eV": 1.35, "range_eV": [0.98, 1.51], "filled_percent": 2, "on_the_dopant_percent": 7, "on_its_neighbours_percent": 40, "can_hold_electrons": 1}], "energies_looked_at_eV": [-1.2, 3.6]}, "TASK, a meta-GGA made for band gaps": {"k_mesh": "3×3×3, through Γ", "spin": "It was started with a moment, and the array's moments are all parallel. An edge's level is the two spins' mean.", "outcome": "It gives no free carriers.", "moment_bohr_magnetons": {"cell": 1.0, "in_the_dopant's_sphere": 0.03, "in_its_neighbours'": 0.34}, "undoped_gap_eV": 1.992, "gap_change_eV": 0.064, "conduction_edge": {"shift_eV": 0.038, "weight_kept_percent": 82, "on_the_dopant_percent": 0.5, "split_in_the_majority_spin_between": [{"shift_eV": -0.397, "weight_percent": 8}, {"shift_eV": 0.082, "weight_percent": 77}], "minority_spin_over_majority_eV": -0.111}, "valence_edge": {"shift_eV": -0.027, "weight_kept_percent": 94, "on_the_dopant_percent": 0.3, "minority_spin_over_majority_eV": 0.007}, "gap_between_the_cell's_filled_and_empty_bands_at_the_k_points_run_eV": 0.501, "next_valleys": [{"band": "conduction", "at": "Γ", "from_the_edge_when_undoped_eV": 0.161, "change_eV": -0.08}, {"band": "conduction", "at": "0.94 of the way from Γ to M", "from_the_edge_when_undoped_eV": 0.354, "change_eV": 0.021}], "impurity_bands_in_the_gap": [{"spin": "majority", "mean_eV": 0.91, "range_eV": [0.68, 1.0], "filled_percent": 100, "on_the_dopant_percent": 8, "on_its_neighbours_percent": 43, "can_hold_electrons": 1}, {"spin": "majority", "mean_eV": 1.59, "range_eV": [1.5, 1.76], "filled_percent": 0, "on_the_dopant_percent": 4, "on_its_neighbours_percent": 48, "can_hold_electrons": 1}], "energies_looked_at_eV": [-1.2, 4.3], "notes": ["The cell's own gap is narrower than that between these edges, since other states lie between them."]}, "LAK, a meta-GGA made for gaps and bonding": {"k_mesh": "3×3×3, through Γ", "spin": "It was started with a moment, and the array's moments are all parallel. An edge's level is the two spins' mean.", "outcome": "It gives no free carriers.", "moment_bohr_magnetons": {"cell": 1.0, "in_the_dopant's_sphere": 0.06, "in_its_neighbours'": 0.27}, "undoped_gap_eV": 1.812, "gap_change_eV": 0.092, "conduction_edge": {"shift_eV": 0.063, "weight_kept_percent": 80, "on_the_dopant_percent": 0.2, "split_in_the_majority_spin_between": [{"shift_eV": -0.284, "weight_percent": 9}, {"shift_eV": 0.07, "weight_percent": 76}], "minority_spin_over_majority_eV": -0.025}, "valence_edge": {"shift_eV": -0.029, "weight_kept_percent": 94, "on_the_dopant_percent": 0.4, "minority_spin_over_majority_eV": 0.006}, "gap_between_the_cell's_filled_and_empty_bands_at_the_k_points_run_eV": 0.385, "next_valleys": [{"band": "conduction", "at": "Γ", "from_the_edge_when_undoped_eV": 0.144, "change_eV": -0.024}, {"band": "conduction", "at": "0.94 of the way from Γ to M", "from_the_edge_when_undoped_eV": 0.248, "change_eV": -0.014}], "conduction_band_at_the_level_that_one_electron_for_each_dopant_would_reach": {"slope_over_the_undoped_band's": 0.96, "at_each_pair_of_k_points": [0.93, 0.95, 0.97], "with_only_the_seven_nearest_put_down_to_the_array": 0.94, "with_the_array's_own_slowing": 0.92, "weight_kept_percent": 84, "on_the_dopant_percent": 0.5, "on_the_replaced_atom_when_undoped_percent": 0.6}, "impurity_bands_in_the_gap": [{"spin": "majority", "mean_eV": 0.83, "range_eV": [0.58, 0.92], "filled_percent": 100, "on_the_dopant_percent": 9, "on_its_neighbours_percent": 43, "can_hold_electrons": 1}, {"spin": "majority", "mean_eV": 1.53, "range_eV": [1.43, 1.69], "filled_percent": 0, "on_the_dopant_percent": 4, "on_its_neighbours_percent": 48, "can_hold_electrons": 1}, {"spin": "minority", "mean_eV": 1.63, "range_eV": [1.31, 1.77], "filled_percent": 0, "on_the_dopant_percent": 7, "on_its_neighbours_percent": 42, "can_hold_electrons": 1}], "energies_looked_at_eV": [-1.2, 3.9], "notes": ["The cell's own gap is narrower than that between these edges, since other states lie between them."]}, "no_result": {"HSE06": "It wasn't run in this cell."}, "agreement": "The methods agree on the number of free carriers. At the undoped lattice the gap widens in TASK and LAK."}, "run_times": ["PBEsol relaxation of a doped cell in VASP, 6 runs (64 atoms): 339 to 1,284 s each on 8 vCPUs (AMD EPYC, Intel Xeon).", "r²SCAN relaxation of a doped cell in VASP, 6 runs (64 to 128 atoms): 7,628 to 21,343 s each on 32 vCPUs (AMD EPYC, Intel Xeon).", "r²SCAN bands of the doped cell in VASP (128 atoms): 7,978 s on 32 vCPUs (AMD EPYC).", "r²SCAN bands of the undoped cell in VASP (128 atoms): 4,716 s on 32 vCPUs (AMD EPYC).", "TASK bands of the doped cell in VASP (128 atoms): 11,311 s on 32 vCPUs (AMD EPYC).", "TASK bands of the undoped cell in VASP (128 atoms): 3,365 s on 32 vCPUs (AMD EPYC).", "LAK bands of the doped cell in VASP (128 atoms): 8,222 s on 32 vCPUs (AMD EPYC).", "LAK bands of the undoped cell in VASP (128 atoms): 4,666 s on 32 vCPUs (AMD EPYC).", "r²SCAN stress of the doped cell in VASP (128 atoms): 12,188 s on 32 vCPUs (Intel Xeon).", "r²SCAN stress of the undoped cell in VASP (128 atoms): 5,130 s on 32 vCPUs (AMD EPYC)."]}